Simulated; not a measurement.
{"molecule": "Mo(acac)3", "what": "The cross section and rate for the ionisation of tris(acetylacetonato)molybdenum by electrons, with its polarisability, in the gas", "formula": "C15H21MoO6", "ligands": {"acac": "acetylacetonato"}, "about": "Each species is calculated as one molecule in vacuum, in its lowest form found. Molecules are chosen to fill series, and some have never been made.", "series": ["The ions of M(acac)3, in the gas", "The ions of MoX3, in the gas", "The ions of Mo(acac)ₙ, in the gas"], "method": {"structure": "The lowest form found of the neutral, a quartet, from starts that the learned potential OrbMol-v2 proposed. It was relaxed in ωB97X-D3(BJ), in PySCF.", "cross_section": "The binary-encounter-Bethe (BEB) model of Kim and Rudd (Phys. Rev. A 50, 3954), a formula with no fitted constant, on the binding and kinetic energies of Hartree–Fock orbitals from PySCF 2.15.1. Those are in def2-TZVP. The level with the largest share (56%) of the orbital that ωB97X-D3(BJ)'s ion lacks is moved to ωB97M-V's vertical ionisation energy, as is any that lies above that, and the others keep Hartree–Fock's energies, which are often too deep. The rates depend strongly on those levels, so they're rougher than the peak. It's the total over all the ions that a collision gives, but leaves out excitation followed by autoionisation. Orbitals of like energies are listed together. Atoms beyond Ne have that basis uncontracted, and SBKJC core potentials, after Huo and Kim (Chem. Phys. Lett. 319, 576). Ionisation from those cores is left out.", "on_G₀W₀'s_levels": "The same sum, on ωB97X-D3(BJ)'s orbitals in that basis, with their binding energies from PySCF's G₀W₀ (density-fitted, by analytic continuation), and with no level moved. Each estimates a band of the photoelectron spectrum, without spin–orbit coupling, though beyond about 20 eV a real band often breaks up into satellites. Levels that DFT puts deeper than 40 eV only keep DFT's energies, and are marked so. A level's make-up is Löwdin's, in the free atoms' orbitals. Each spin has levels of its own, which only roughly stand for the ion's multiplets.", "dipole_and_polarisability": "ωB97M-V without its VV10 term, in PySCF, with all electrons in x2c-TZVPPall and diffuse functions. The polarisability is the electronic part alone, from the dipole in small static fields."}, "checks_against_measurements": ["On 1 measured peak cross section of a transition metal's compound, BEB on Hartree–Fock's levels is off by 0.30 Å² (2.0%), but that is too few to judge. BEB on G₀W₀'s levels is off by 9.7%.", "The rates, and the cross sections away from the peak, aren't checked.", "On 23 measured first photoelectron bands of transition metals' compounds (mostly closed shells), G₀W₀ is off by a mean of 0.25 eV (2.6%) and at most 0.7 eV, which passes the limit of 5% that was set beforehand. Their deeper levels aren't checked.", "On 16 measured polarisabilities (of hydrides, halides, three metallocenes and OsO4), ωB97M-V is off by a mean of 0.31 Å³ (3.6%), which passes the limit of 6% that was set beforehand, as do its trends. It had no case like this one, so this counts as unchecked."], "vertical_ionisation_energy_eV": {"ωB97M-V": 6.43, "PBE0-D3(BJ)": 6.28, "r²SCAN-D4": 6.08, "B2GP-PLYP-D3(BJ)": 6.3}, "Hartree–Fock_orbitals_[binding_eV,kinetic_eV,electrons]": [[8.4, 49.2, 2, "moved to the ionisation energy"], [8.9, 37.7, 4], [9.6, 63.7, 1], [10.1, 53.3, 2], [11.2, 60.7, 2], [11.7, 58.2, 4], [12.7, 55.8, 5], [12.9, 54.6, 1], [13.4, 49.1, 4], [13.8, 43.3, 3], [14.2, 41.0, 5], [14.6, 33.6, 6], [15.1, 41.4, 5], [15.2, 29.5, 6], [15.3, 39.8, 1], [15.9, 31.0, 6], [16.1, 45.5, 6], [16.5, 33.0, 6], [17.8, 36.9, 6], [18.1, 50.0, 2], [18.5, 49.2, 4], [19.6, 53.6, 4], [20.2, 51.4, 2], [21.7, 47.2, 6], [25.8, 37.7, 6], [27.3, 40.1, 6], [28.6, 44.7, 6], [37.1, 70.3, 12], [47.1, 50.5, 3], [52.8, 49.9, 3], [79.1, 33.2, 1], [83.5, 32.7, 1], [306.4, 435.9, 30], [558.7, 794.4, 12]], "BEB_cross_section_Å²": {"8 eV": 0.438, "10 eV": 1.33, "12 eV": 2.78, "15 eV": 5.86, "20 eV": 14.7, "30 eV": 29.3, "50 eV": 42.6, "70 eV": 46.4, "100 eV": 46.2, "200 eV": 38.0, "500 eV": 22.9, "1000 eV": 14.0}, "its_peak": {"eV": 82, "Å²": 46.8}, "BEB_rate_coefficient_for_Maxwellian_electrons_m³_per_s": {"kT = 2 eV": {"value": 1.8e-15, "with_the_methods'_highest_and_lowest_ionisation_energies": [1.8e-15, 2.1e-15]}, "kT = 3 eV": {"value": 1.1e-14, "with_the_methods'_highest_and_lowest_ionisation_energies": [1.1e-14, 1.1e-14]}, "kT = 5 eV": {"value": 5.9e-14, "with_the_methods'_highest_and_lowest_ionisation_energies": [5.9e-14, 6.1e-14]}, "kT = 10 eV": {"value": 3e-13, "with_the_methods'_highest_and_lowest_ionisation_energies": [3e-13, 3e-13]}}, "on_G₀W₀'s_levels": {"G₀W₀_levels_[binding_eV,kinetic_eV,electrons,make-up]": [[6.6, 62.6, 2, "58% Mo 4d, 25% O 2p"], [6.9, 60.5, 1, "75% Mo 4d"], [8.4, 42.5, 4, "62% C 2p, 34% O 2p"], [8.7, 43.0, 2, "55% C 2p, 23% O 2p"], [9.5, 63.9, 2, "68% O 2p, 26% C 2p"], [9.9, 61.3, 4, "62% O 2p, 28% C 2p"], [10.7, 58.3, 3, "67% O 2p"], [11.0, 56.9, 3, "61% O 2p, 20% C 2p"], [12.0, 49.7, 4, "56% O 2p, 30% C 2p"], [12.5, 41.4, 2, "44% C 2p, 34% O 2p"], [12.5, 45.6, 2, "50% O 2p, 28% C 2p"], [12.9, 41.5, 4, "41% C 2p, 33% O 2p"], [13.4, 35.7, 6, "56% C 2p, 30% H 1s"], [13.6, 43.3, 4, "46% C 2p, 23% O 2p"], [14.0, 36.0, 4, "52% C 2p, 29% H 1s"], [14.1, 29.9, 4, "56% C 2p, 36% H 1s"], [14.3, 45.7, 6, "52% C 2p, 34% O 2p"], [14.8, 31.2, 10, "58% C 2p"], [15.0, 32.5, 2, "58% C 2p, 23% O 2p"], [15.9, 35.8, 6, "57% C 2p"], [16.1, 50.0, 4, "42% O 2p, 38% C 2p"], [16.3, 49.8, 2, "40% O 2p, 37% C 2p"], [17.1, 54.0, 4, "39% O 2p, 21% C 2p"], [17.7, 51.9, 2, "47% O 2p"], [19.0, 47.5, 6, "38% C 2p, 27% C 2s"], [22.3, 38.7, 6, "44% C 2s, 30% C 2p"], [23.7, 41.1, 6, "48% C 2s, 22% C 2p"], [24.3, 45.6, 6, "53% C 2s, 22% C 2p"], [31.1, 70.9, 12, "57% O 2s"], [43.5, 50.3, 3, "97% Mo 4p", "DFT's"], [46.0, 50.1, 3, "98% Mo 4p", "DFT's"], [70.9, 33.3, 1, "98% Mo 4s", "DFT's"], [72.9, 33.1, 1, "98% Mo 4s", "DFT's"], [280.3, 435.5, 30, "99% C 1s", "DFT's"], [522.6, 793.8, 12, "100% O 1s", "DFT's"]], "BEB_cross_section_Å²": {"8 eV": 0.397, "10 eV": 1.8, "12 eV": 4.11, "15 eV": 9.17, "20 eV": 20.8, "30 eV": 37.7, "50 eV": 52.1, "70 eV": 55.6, "100 eV": 54.7, "200 eV": 44.2, "500 eV": 26.3, "1000 eV": 16.1}, "its_peak": {"eV": 77, "Å²": 55.8}, "BEB_rate_coefficient_for_Maxwellian_electrons_m³_per_s": {"kT = 2 eV": 2.5e-15, "kT = 3 eV": 1.5e-14, "kT = 5 eV": 8.2e-14, "kT = 10 eV": 3.9e-13}, "agreement": "Its first level, at 6.63 eV, is 3% above ωB97M-V's vertical ionisation energy without its spin–orbit shift. Its peak is 19% above that on Hartree–Fock's levels, and its rate at kT = 3 eV is 42% above theirs."}, "in_ωB97M-V": {"dipole_moment_D": 0.03, "mean_polarisability_Å³": 38.0}, "atoms_in_ωB97X-D3(BJ)_Å": "Mo 0.000 0.000 0.000; C 1.159 3.895 -1.700; C 1.115 2.394 -1.543; O 0.383 1.977 -0.588; C 1.854 1.583 -2.424; C 1.898 0.176 -2.392; C 2.743 -0.565 -3.400; O 1.273 -0.567 -1.568; H 1.805 4.215 -2.528; H 0.136 4.265 -1.867; H 1.518 4.341 -0.760; H 2.441 2.084 -3.193; H 3.261 0.109 -4.095; H 2.099 -1.255 -3.967; H 3.483 -1.177 -2.861; C 2.893 0.457 3.290; C 1.555 0.473 2.592; O 1.588 0.139 1.363; C 0.402 0.840 3.310; C -0.903 0.894 2.783; C -2.048 1.312 3.672; O -1.229 0.613 1.585; H 3.318 -0.556 3.220; H 3.579 1.136 2.761; H 2.823 0.754 4.345; H 0.529 1.106 4.360; H -2.535 2.196 3.232; H -1.727 1.542 4.697; H -2.796 0.505 3.694; C -1.274 -4.168 0.642; C -1.286 -2.775 0.060; O -0.390 -1.995 0.519; C -2.247 -2.438 -0.912; C -2.368 -1.181 -1.535; C -3.455 -0.960 -2.558; O -1.624 -0.171 -1.316; H -0.291 -4.624 0.449; H -2.064 -4.806 0.227; H -1.393 -4.098 1.735; H -2.956 -3.212 -1.205; H -2.993 -0.654 -3.510; H -4.072 -1.853 -2.720; H -4.093 -0.128 -2.224", "run_times": ["ωB97X-D3(BJ) relaxations of a neutral species, with its vibrations, and its single points in four functionals and with spin–orbit coupling, and its ions at that structure, its Hartree–Fock orbitals and its dipole in small fields, in PySCF (43 atoms): 23,080 s on 32 vCPUs (AMD EPYC).", "ωB97X-D3(BJ) single points of a neutral and its cation, with the neutral's Hartree–Fock orbitals and G0W0 levels, in PySCF (43 atoms): 8,241 s on 60 vCPUs (AMD EPYC)."]}